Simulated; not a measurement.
{"formula": "RhPtCuGa", "space_group": "F-43m", "property": "orbital make-up of the electronic states", "method": {"name": "r²SCAN, with Löwdin's projections of the states", "program": "our DFT code", "known_error": "In our tests on 61 crystals, our DFT code and VASP agreed within 0.05 eV on a centre and 1 point on a share nine times in ten, but another choice of orbitals often changes a share by 10 to 60% of itself, and typically moves a centre by 0.1 eV, or by 0.3 for an early metal's d and 0.7 for a metal's p."}, "notes": ["Our DFT code projects the states on free atoms' orbitals, made orthogonal by Löwdin's method, and our own script averages over energy, so counts and shares are approximate.", "A shell's centre is the mean energy of the middle 80% of its filled states, over all its element's atoms, and its marks are the means around their 10% and 90% points. Its count includes its share of the bonds, so a formally empty shell has one too.", "Energies are from the Fermi level, and states are counted down to −12 eV, or −17 for Ga 4s and Ga 4p. A shell may have gaps between its marks, so its centre is a mean and needn't be a level. Weight in a distant band can pull a mark far out, and the centre too.", "Densities of states are of both spins, and are converged to about 5%, except beside narrow peaks and in dips. Those at the Fermi level are averaged over about 0.1 eV, so beside a steep edge they take in its tail.", "The rest of the states lies in shells that aren't named, such as most elements' outer s, or in no orbital, as between the atoms. Most metals' empty p shells aren't projected on, so their neighbours' counts and shares take in part of that weight.", "These states are calculated without spin–orbit coupling, which would split Pt 5d."], "structure": {"cell": {"a": 5.991}, "sites": [["Rh", "4a", 0, 0, 0], ["Pt", "4b", 0.5, 0.5, 0.5], ["Cu", "4c", 0.25, 0.25, 0.25], ["Ga", "4d", 0.75, 0.75, 0.75]], "relaxed_in": "r²SCAN", "starting_structure": "a calculated one from the Alexandria database"}, "values": {"filled_shells": {"Rh 4d": {"electrons_per_atom": 8.5, "centre_eV": -2.29, "lower_mark_eV": -5.0, "upper_mark_eV": -0.6}, "Pt 5d": {"electrons_per_atom": 9.1, "centre_eV": -3.6, "lower_mark_eV": -5.5, "upper_mark_eV": -1.2}, "Cu 3d": {"electrons_per_atom": 9.7, "centre_eV": -2.41, "lower_mark_eV": -4.3, "upper_mark_eV": -1.0}, "Ga 4s": {"electrons_per_atom": 1.2, "centre_eV": -7.48, "lower_mark_eV": -9.4, "upper_mark_eV": -2.3}, "Ga 4p": {"electrons_per_atom": 2.3, "centre_eV": -4.35, "lower_mark_eV": -6.9, "upper_mark_eV": -1.4}}, "states_at_the_fermi_level_per_eV_per_atom": 0.33, "mean_states_per_eV_per_atom_in_ranges_from_the_fermi_level": {"−1.5 to 0 eV": 0.96, "−0.3 to 0 eV": 0.46, "0 to 0.3 eV": 0.19, "0 to 1.5 eV": 0.31}, "shares_at_the_fermi_level_percent": {"Rh 4d": 48, "Pt 5d": 21, "Cu 3d": 12, "Ga 4p": 9, "Ga 4s": 2, "the rest": 8}, "states_at_the_fermi_level_per_eV_per_atom_of_its_element": {"Rh 4d": 0.63, "Pt 5d": 0.28, "Cu 3d": 0.16, "Ga 4s": 0.024, "Ga 4p": 0.12}}, "ground_state": {"method": "r²SCAN", "program": "our DFT code", "energy_above_hull_meV_per_atom": 0, "magnetic_order": "none"}, "notes_on_the_results": {"notes": ["Within 1.5 eV of the Fermi level the density of states, per eV and atom and averaged over about 0.1 eV, is highest (1.80) at the lower end of that range. Within 1.5 eV of the Fermi level it is lowest (0.16) at +0.35 eV."]}, "run_times": {"this_property": ["Our DFT code, r²SCAN single point with density of states (4 atoms, 10×10×10 k-mesh, 19×19×19 k-mesh for the density of states): 20 s on 4 vCPUs (AMD EPYC)."]}}